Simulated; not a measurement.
{"formula": "MgTiRh2", "space_group": "P4/mmm", "property": "plasma frequency and Fermi velocity", "method": {"name": "r²SCAN", "program": "The DFT code and BoltzTraP2 26.3.1", "known_error": "In our tests on 28 metals, its plasma frequencies missed the measured ones by 13% in the median and were mostly too high, most of all in the magnets Fe and FeSn, at 1.7 and 2.6 times the measured."}, "notes": ["BoltzTraP2 interpolated the bands from 2024 irreducible k-points. The sums over the Fermi surface are at 300 K, without spin–orbit coupling. The plasma frequency is Drude's, unscreened. All electrons are taken to have one mean free path λ, which isn't calculated. Correlations that make electrons heavier are left out."], "structure": {"cell": {"a": 3.089, "c": 6.175}, "sites": [["Mg", "1a", 0, 0, 0], ["Ti", "1b", 0, 0, 0.5], ["Rh", "2h", 0.5, 0.5, 0.2647]], "relaxed_in": "r²SCAN", "starting_structure": "a calculated one from the Open Quantum Materials Database"}, "values": {"plasma_frequency_eV": 2.79, "rms_fermi_velocity_1e5_m_per_s": 4.48, "resistivity_times_mean_free_path_1e-16_ohm_m2": 32.4, "lowest_plasma_frequency_eV": 2.16, "highest_plasma_frequency_eV": 3.06, "resistivity_times_mean_free_path_along_best_axis_1e-16_ohm_m2": 27.1, "resistivity_times_mean_free_path_along_worst_axis_1e-16_ohm_m2": 52.8}, "ground_state": {"method": "r²SCAN", "program": "dft", "energy_above_hull_meV_per_atom": 0, "magnetic_order": "none"}, "notes_on_the_results": {"notes": ["The plasma frequency is 3.06 eV in the ab plane and 2.16 along c, with a root mean square of 2.79. On their own k-mesh, these sums have 0.22 states per eV and atom at the Fermi level.", "The resistivity times λ is 27.1 × 10⁻¹⁶ Ω m² in the ab plane and 52.8 along c, with a harmonic mean of 32.4.", "The remaining notes are on the crystal's structure and ground state.", "An estimate puts this formula's other structure higher. It rests on a stored DFT result in the DFT code's r²SCAN+rVV10, shifted by a fit to the scale of the DFT code's r²SCAN. Only the shift depends on a structure that a learned potential relaxed."]}, "run_times": {"this_property": ["r²SCAN single point with band energies, 6 runs (4 atoms, 810 k-points): from 8 s (bands at 126 k-points) to 10 s (bands at 320 k-points) on 4 vCPUs (AMD EPYC), summing to 56 s.", "r²SCAN single point with band energies (4 atoms, 810 k-points, bands at 2,024 k-points): 11 s on 16 vCPUs (AMD EPYC).", "BoltzTraP2, band interpolation and Boltzmann transport, 4 runs (4 atoms): from 9 s (6 bands, 126 irreducible k-points) to 45 s (7 bands, 2,024 irreducible k-points) on 4 vCPUs (AMD EPYC), summing to 78 s.", "Together these used 12 vCPU-minutes."]}}